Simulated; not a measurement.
{"material": "amorphous Si₉₀B₁₀ oxynitride with 81% N", "family": "silicate glasses and oxynitrides", "design": {"base": "Si", "second": "B", "second_percent": 10, "third": null, "third_percent": 0, "fourth": null, "fourth_percent": 0, "nitrogen": 81}, "nominal_atomic_percent": {"B": 4.19, "N": 47.08, "O": 11.04, "Si": 37.69}, "method": "One cell of this glass, which learned potentials quenched from the melt and DFT then relaxed. One cell's values scatter about the glass's. Springs kept the hot anions from pairing. So fast a quench leaves more disorder than a real glass has, and the composition may really crystallise or unmix. VASP then calculated the cells in r²SCAN+rVV10 at one k-point, without spin. A cell counts as relaxed if no force is over 0.15 eV/Å. A learned potential proposes how the ions follow a strain or a field, and directions in which it slides are pinned. That can leave one cell's modulus a fifth too high. The moduli are Voigt's averages, an upper bound. Neighbours are counted within 1.32 times the cation's usual distance to its three nearest anions, and their means are over the cations. The mean bond length averages each kind of bond's median. The formation energy is from the elements' crystals and molecules, whose runs had their own cutoff and k-meshes, with no correction. The electrons' responses are plain r²SCAN's. The spectrum is of independent electrons on a finer mesh, with the empty bands raised by HSE06's shift. Tauc's line is fitted where α is 30,000 to 200,000 per cm, and no gap is given where it ends well below the cells' lowest transitions. The index is at 633 nm, from ε∞ in a finite field, with that spectrum's dispersion.", "check_against_measurements": {"summary": "Against measurements on dense films and bulk glasses of oxides and oxynitrides, this method's mean error, and its root-mean-square error in a change, were: density 1% low and 5% (45 cases); Young's modulus 18% low and 21% (29 cases); index 1% high and 3% (34 cases); dielectric constant κ 3% low and 37% (76 cases); Tauc gap 13% low and 23% (31 cases, and 1 with no value). Over amorphous materials of all sorts, they were 1% high and 2% for 50 bond lengths, and 1% high and 13% for 53 coordination numbers. No formation energy or thermal conductivity was compared.", "properties": {"density": {"bar": "met", "least_change_taken_as_resolved": "12%"}, "Young's modulus": {"bar": "missed, with an error in a change of 21% (23% among films), against a bar of 11% and 64% for predicting no change", "least_change_taken_as_resolved": "26%"}, "refractive index": {"bar": "missed, with an error in a change of 4.1% among films, against a bar of 3.5% and 19% for predicting no change", "least_change_taken_as_resolved": "7%"}, "dielectric constant κ": {"bar": "missed, with an error in a change of 37% (45% among films), against a bar of 15% and 90% for predicting no change", "least_change_taken_as_resolved": "45%"}, "Tauc gap": {"bar": "missed, with an error in a change of 23%, against a bar of 9% and 39% for predicting no change", "least_change_taken_as_resolved": "26%"}, "mean bond length": {"bar": "missed, with an error in a change of 2.7% among films, against a bar of 2% and 22% for predicting no change", "least_change_taken_as_resolved": "4%"}, "mean coordination number": {"bar": "missed, with an error in a change of 13% (15% among films), against a bar of 10% and 69% for predicting no change", "least_change_taken_as_resolved": "17%"}}}, "caution": "Some of these results are doubtful; see the notes after them.", "atoms_in_the_cell": {"B": 4, "N": 46, "O": 11, "Si": 37}, "density_g_per_cm3": 2.749, "youngs_modulus_gpa": 174.962, "mean_coordination": 3.805, "mean_bond_length_angstrom": 1.699, "formation_energy_ev_per_atom": -1.32, "static_dielectric_constant": 7.687, "refractive_index": 1.922, "tauc_gap_ev": 3.582, "bulk_modulus_gpa": 104.856, "shear_modulus_gpa": 71.594, "electronic_dielectric_constant": 3.577, "hse06_gap_between_levels_at_gamma_ev": 3.086, "failures": [], "structure_from_the_learned_potential": {"cubic_cell_side_angstrom": 10.469, "positions_angstrom": {"B": [[10.418, 4.448, 5.54], [0.692, 9.846, 2.621], [9.585, 4.986, 7.971], [8.743, 10.267, 3.56]], "N": [[6.364, 7.307, 1.985], [5.669, 9.485, 7.909], [4.523, 6.117, 10.46], [9.996, 9.543, 3.463], [3.619, 7.985, 1.575], [8.672, 7.023, 3.942], [5.978, 1.9, 7.728], [0.959, 7.316, 2.835], [4.112, 7.354, 6.912], [4.309, 4.909, 5.041], [0.092, 4.649, 1.622], [6.392, 8.062, 5.448], [6.543, 1.926, 10.463], [3.56, 1.867, 3.988], [10.186, 5.334, 6.575], [10.333, 5.04, 9.186], [1.728, 6.532, 0.228], [8.791, 1.28, 3.813], [0.163, 3.624, 4.476], [4.002, 0.636, 9.288], [2.323, 2.202, 7.749], [6.482, 4.763, 0.252], [7.532, 9.439, 3.388], [6.165, 1.212, 2.67], [1.263, 2.069, 2.563], [8.231, 0.26, 0.762], [8.834, 3.055, 0.093], [4.786, 9.255, 3.29], [3.54, 8.419, 9.354], [6.26, 2.792, 4.58], [2.28, 4.898, 2.726], [2.449, 9.734, 7.047], [1.178, 2.747, 10.342], [9.005, 7.976, 1.327], [9.186, 1.088, 8.754], [5.57, 0.264, 5.307], [10.217, 10.157, 7.071], [0.557, 8.112, 5.495], [4.177, 3.278, 9.693], [0.406, 10.368, 1.267], [1.419, 7.211, 7.995], [3.532, 7.048, 4.062], [5.609, 9.683, 0.518], [2.078, 9.85, 3.175], [0.99, 0.848, 5.039], [7.015, 5.329, 5.721]], "O": [[1.383, 0.142, 9.284], [9.776, 9.064, 9.594], [2.084, 5.819, 5.868], [5.597, 4.823, 8.08], [2.396, 4.793, 8.732], [6.858, 7.027, 7.783], [9.368, 2.219, 6.234], [5.021, 5.09, 2.527], [7.621, 3.466, 2.38], [8.263, 4.696, 8.023], [7.703, 0.135, 6.58]], "Si": [[6.548, 0.516, 1.147], [1.008, 9.833, 6.026], [6.131, 0.464, 6.936], [7.913, 7.924, 2.509], [9.407, 9.413, 0.677], [0.882, 6.73, 6.447], [2.588, 0.655, 8.226], [1.025, 3.766, 2.84], [2.195, 1.03, 3.773], [5.132, 1.956, 9.142], [10.373, 10.266, 8.737], [6.076, 9.43, 4.361], [1.334, 5.941, 9.165], [9.003, 0.883, 7.09], [2.855, 8.221, 7.81], [3.707, 5.43, 3.429], [5.063, 4.724, 9.64], [7.441, 6.833, 5.031], [1.179, 6.038, 1.816], [5.718, 8.012, 7.075], [4.782, 9.621, 9.429], [6.947, 5.437, 7.49], [5.193, 8.598, 1.785], [10.308, 7.884, 3.901], [7.378, 2.2, 3.38], [10.305, 3.9, 0.085], [3.149, 8.487, 3.152], [5.822, 4.271, 5.085], [8.288, 1.515, 10.059], [3.591, 6.388, 5.62], [7.325, 3.443, 0.775], [5.688, 5.901, 1.265], [2.516, 3.183, 9.049], [5.106, 1.45, 4.124], [3.269, 7.268, 0.13], [1.037, 1.456, 0.994], [10.12, 1.902, 4.808]]}}, "structure_relaxed_by_dft": {"cubic_cell_side_angstrom": 10.475, "positions_angstrom": {"B": [[10.419, 4.432, 5.542], [0.684, 9.864, 2.621], [9.583, 4.98, 7.979], [8.746, 10.261, 3.563]], "N": [[6.37, 7.308, 1.995], [5.666, 9.484, 7.91], [4.533, 6.131, 10.457], [9.999, 9.545, 3.458], [3.624, 7.971, 1.582], [8.702, 7.035, 3.953], [5.996, 1.89, 7.752], [0.994, 7.343, 2.835], [4.109, 7.35, 6.92], [4.313, 4.901, 5.047], [0.103, 4.66, 1.62], [6.405, 8.06, 5.461], [6.545, 1.938, 0.005], [3.566, 1.883, 3.995], [10.181, 5.327, 6.575], [10.336, 5.047, 9.189], [1.729, 6.538, 0.223], [8.804, 1.278, 3.809], [0.174, 3.619, 4.46], [4.007, 0.636, 9.285], [2.344, 2.212, 7.739], [6.474, 4.758, 0.263], [7.53, 9.439, 3.4], [6.174, 1.205, 2.678], [1.296, 2.081, 2.534], [8.217, 0.241, 0.738], [8.837, 3.06, 0.092], [4.773, 9.248, 3.305], [3.532, 8.429, 9.362], [6.269, 2.78, 4.592], [2.289, 4.909, 2.721], [2.452, 9.745, 7.048], [1.174, 2.765, 10.321], [9.007, 7.983, 1.33], [9.181, 1.089, 8.758], [5.553, 0.252, 5.321], [10.231, 10.193, 7.063], [0.564, 8.121, 5.501], [4.171, 3.278, 9.706], [0.391, 10.387, 1.273], [1.416, 7.218, 8.0], [3.529, 7.04, 4.075], [5.592, 9.69, 0.529], [2.079, 9.866, 3.147], [0.996, 0.85, 5.021], [7.001, 5.333, 5.74]], "O": [[1.383, 0.169, 9.279], [9.796, 9.077, 9.598], [2.072, 5.818, 5.877], [5.595, 4.807, 8.091], [2.406, 4.805, 8.727], [6.853, 7.023, 7.801], [9.387, 2.239, 6.236], [5.024, 5.095, 2.527], [7.635, 3.464, 2.387], [8.257, 4.699, 8.045], [7.709, 0.156, 6.577]], "Si": [[6.548, 0.515, 1.149], [1.012, 9.844, 6.018], [6.133, 0.462, 6.94], [7.917, 7.921, 2.52], [9.405, 9.417, 0.673], [0.871, 6.733, 6.455], [2.597, 0.664, 8.215], [1.041, 3.766, 2.831], [2.203, 1.042, 3.759], [5.132, 1.959, 9.157], [10.378, 10.279, 8.73], [6.07, 9.418, 4.376], [1.331, 5.944, 9.164], [9.005, 0.904, 7.096], [2.852, 8.229, 7.812], [3.718, 5.423, 3.442], [5.056, 4.727, 9.652], [7.47, 6.835, 5.049], [1.186, 6.049, 1.813], [5.721, 8.009, 7.075], [4.784, 9.621, 9.436], [6.942, 5.434, 7.502], [5.191, 8.598, 1.802], [10.322, 7.892, 3.901], [7.383, 2.198, 3.389], [10.309, 3.913, 0.082], [3.118, 8.468, 3.151], [5.82, 4.249, 5.118], [8.286, 1.517, 10.066], [3.586, 6.377, 5.629], [7.332, 3.447, 0.782], [5.69, 5.91, 1.268], [2.514, 3.193, 9.045], [5.108, 1.441, 4.131], [3.27, 7.274, 0.131], [1.058, 1.457, 0.964], [10.133, 1.906, 4.801]]}}, "notes_on_the_results": {"known_limit": "Over the 6 cells of amorphous Si₉₀B₁₀ oxynitride with 81% N, 2 of the 25 B atoms have only two neighbours. The learned potential's fast quench often leaves such atoms, so boron's coordination here, and the properties that depend on it, needn't be a real glass's."}, "run_times": ["melt and quench on the learned potential PET-MAD-S 1.6 (with VASP's single points, to correct its pressure), 6 runs (98 to 100 atoms): 6,317 to 10,569 s each on 4 vCPUs (AMD EPYC, Intel Xeon).", "r²SCAN+rVV10 relaxation in VASP, 6 runs (98 to 100 atoms): 208 to 332 s each on 16 vCPUs (AMD EPYC, Intel Xeon).", "r²SCAN response to a field in VASP, 4 runs (98 atoms): 347 to 963 s each on 16 vCPUs (AMD EPYC, Intel Xeon).", "r²SCAN+rVV10 force constants in VASP, 4 runs (98 atoms): 345 to 566 s each on 16 vCPUs (AMD EPYC, Intel Xeon).", "r²SCAN+rVV10 elastic constants in VASP, 6 runs (98 to 100 atoms): 621 to 816 s each on 16 vCPUs (AMD EPYC).", "HSE06 levels in VASP, 4 runs (98 atoms): 80 to 116 s each on 16 vCPUs (AMD EPYC).", "r²SCAN optical spectrum in VASP, 4 runs (98 atoms): 400 to 654 s each on 16 vCPUs (AMD EPYC)."]}